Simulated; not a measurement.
{"formula": "MgPtCuIn", "space_group": "F-43m", "property": "relaxed structure and formation energy", "method": {"name": "r²SCAN", "program": "our DFT code", "known_error": "On alloys and other crystals with few anions or none in our tests, it missed measured formation enthalpies by 0.05 eV per atom and volumes by 1.5% on average. Its competing phases and elements may have used any of our builds. Put on one zero, their energies agreed within 0.13 meV per atom in nine of ten, but about one magnetic run in fifty ended in another state."}, "notes": ["A learned potential took the relaxation's first steps, and DFT finished it. No distortion of lower symmetry was looked for, except any that an order of spins or orbitals brings, so the crystal may be unstable against one.", "The values with spin–orbit coupling rest on a further run, with no atom moved. All the others leave it out. In our tests on six compounds, our DFT code and VASP differed by 0.01 eV per atom on average in the coupling's effect on the formation energy.", "The hull is built from a list of measured and predicted phases of these elements, in the same method. Most of those were relaxed by a learned potential and then loosely by DFT, which in a few left the potential's cell as it was.", "In our tests the cohesive energies of 22 transition metals missed by 0.4 eV per atom on average, and a compound carries its elements' errors in proportion.", "The states at the Fermi level are averaged over about 0.1 eV.", "The formation energy is relative to hcp Mg, fcc Pt, fcc Cu and tetragonal In.", "Our list of phases has no other structure of this formula, so none was compared."], "structure": {"cell": {"a": 6.379}, "sites": [["Mg", "4a", 0, 0, 0], ["Pt", "4c", 0.25, 0.25, 0.25], ["Cu", "4d", 0.75, 0.75, 0.75], ["In", "4b", 0.5, 0.5, 0.5]], "relaxed_in": "r²SCAN", "before_relaxation": {"source": "a calculated one from the Open Quantum Materials Database", "space_group": "F-43m", "cell": {"a": 6.439}, "sites": [["Mg", "4a", 0, 0, 0], ["Pt", "4c", 0.25, 0.25, 0.25], ["Cu", "4d", 0.75, 0.75, 0.75], ["In", "4b", 0.5, 0.5, 0.5]]}}, "values": {"formation_energy_eV_per_atom": -0.458, "energy_above_hull_meV_per_atom": 63, "cohesive_energy_eV_per_atom": 3.88, "band_gap_eV": 0.0, "states_at_fermi_level_per_eV_per_atom": 0.28, "unenhanced_sommerfeld_coefficient_mJ_per_K2_per_mol_of_atoms": 0.65, "density_g_per_cm3": 10.18, "volume_Å3_per_atom": 16.23, "magnetic_order": "none", "formation_energy_with_spin_orbit_eV_per_atom": -0.439, "band_gap_with_spin_orbit_eV": 0.0, "states_at_fermi_level_with_spin_orbit_per_eV_per_atom": 0.28, "dimensions_of_bonding": 3, "is_polar": false, "nearest_neighbours_Å": {"Mg–Cu": 2.76, "Mg–Pt": 2.76, "Pt–In": 2.76}, "neighbours": {"Mg": "4 Pt at 2.76 Å, 4 Cu at 2.76 Å and 6 In at 3.19 Å", "Pt": "4 Mg at 2.76 Å, 4 In at 2.76 Å and 6 Cu at 3.19 Å", "Cu": "4 Mg at 2.76 Å, 4 In at 2.76 Å and 6 Pt at 3.19 Å", "In": "4 Pt at 2.76 Å, 4 Cu at 2.76 Å and 6 Mg at 3.19 Å"}, "lowest_mixture_of_other_formulas": [{"formula": "Mg7Pt4In5", "space_group": "P-6m2", "share_of_atoms": 0.32, "formation_energy_eV_per_atom": -0.631, "structure_is_from": "our own calculations"}, {"formula": "MgPt3In5", "space_group": "C2/c", "share_of_atoms": 0.27, "formation_energy_eV_per_atom": -0.642, "structure_is_from": "Alexandria"}, {"formula": "Cu", "share_of_atoms": 0.25}, {"formula": "MgPt", "space_group": "P4/mmm", "share_of_atoms": 0.16, "formation_energy_eV_per_atom": -0.912, "structure_is_by_analogy": true}], "energy_above_that_mixture_meV_per_atom": 63}, "notes_on_the_results": {"notes": ["No lower state came from starting with parallel spins."]}, "run_times": {"relaxation_and_ground_state": ["The learned potential PET-MAD, first guess at the structure, which DFT may not use (4 atoms): 11 s on 4 vCPUs (Intel Xeon).", "Our DFT code, r²SCAN single point, 4 runs (4 atoms): from 5 s (8×8×8 k-mesh, light settings) to 8 s (8×8×8 k-mesh, spin-polarised, light settings) on 4 vCPUs (AMD EPYC), summing to 25 s.", "Our DFT code, r²SCAN relaxation, 2 runs (4 atoms, 4 steps): 9 s (8×8×8 k-mesh) and 15 s (15×15×15 k-mesh) on 4 vCPUs (AMD EPYC).", "Our DFT code, r²SCAN single point with band energies (4 atoms, 9×9×9 k-mesh, bands at 132 k-points): 12 s on 4 vCPUs (AMD EPYC).", "Our DFT code, r²SCAN single point with density of states (4 atoms, 13×13×13 k-mesh): 13 s on 4 vCPUs (AMD EPYC).", "Our DFT code, r²SCAN+SOC single point with density of states (4 atoms, 13×13×13 k-mesh): 11 s on 16 vCPUs (AMD EPYC).", "Together these used 8.6 vCPU-minutes."]}}